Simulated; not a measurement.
{"formula": "Na2SnO3", "space_group": "C2/m", "property": "relaxed structure and formation energy", "method": {"name": "r²SCAN", "program": "dft", "known_error": "On oxides and halides in our tests, it missed measured formation enthalpies by 0.07 eV per atom and volumes by 1% on average. Its competing phases and elements may have used any of our builds. Put on one zero, their energies agreed within 0.13 meV per atom in nine of ten, but about one magnetic run in fifty ended in another state."}, "notes": ["A learned potential took the relaxation's first steps, and DFT finished it. No distortion of lower symmetry was looked for, except any that an order of spins or orbitals brings, so the crystal may be unstable against one.", "The values with spin–orbit coupling rest on a further run, with no atom moved. All the others leave it out.", "The hull is built from a list of measured and predicted phases of these elements, in the same method. Most of those were relaxed by a learned potential and then loosely by DFT, which in a few left the potential's cell as it was.", "A label such as Na1 counts that element's sites, in the structure's order.", "The formation energy is relative to bcc Na, grey Sn and O₂ molecules.", "The relaxed crystal is itself among the listed phases, one from the Materials Project.", "The gap in r²SCAN is typically 20 to 30% too narrow, by our tests."], "values": {"formation_energy_eV_per_atom": -1.925, "energy_above_hull_meV_per_atom": 0, "cohesive_energy_eV_per_atom": 4.25, "band_gap_eV": 3.43, "gap_is_direct": false, "least_direct_gap_eV": 3.54, "density_g_per_cm3": 4.9, "volume_Å3_per_atom": 12.01, "magnetic_order": "none", "formation_energy_with_spin_orbit_eV_per_atom": -1.921, "band_gap_with_spin_orbit_eV": 3.43, "least_direct_gap_with_spin_orbit_eV": 3.54, "dimensions_of_bonding": 3, "is_polar": false, "nearest_neighbours_Å": {"Sn–O": 2.1, "Na–O": 2.28}, "neighbours": {"Na1": "6 O (2 at 2.28 and 4 at 2.49 Å) [NaO₆ octahedron, angles 79 to 101°]", "Na2": "6 O (4 at 2.34 and 2 at 2.35 Å) [NaO₆ octahedron, angles 82 to 98°]", "Na3": "6 O (2 at 2.32, 2 at 2.44 and 2 at 2.52 Å) [NaO₆ octahedron, angles 78 to 103°]", "Sn": "6 O (4 at 2.10 and 2 at 2.11 Å) [SnO₆ octahedron, angles 81 to 95°]", "O1": "2 Sn at 2.11 Å and 4 Na (1 at 2.28, 1 at 2.35 and 2 at 2.44 Å)", "O2": "2 Sn at 2.10 Å (99° apart) and 4 Na at 2.32 to 2.52 Å"}, "shortest_distances_of_other_pairs_Å": {"Na–Na": 3.02, "Na–Sn": 3.18, "Sn–Sn": 3.19}, "lowest_mixture_of_other_formulas": [{"formula": "Na4Sn3O8", "space_group": "P4_132", "share_of_atoms": 0.625, "formation_energy_eV_per_atom": -1.883, "structure_is_from": "the Materials Project"}, {"formula": "Na4SnO4", "space_group": "P-1", "share_of_atoms": 0.375, "formation_energy_eV_per_atom": -1.71, "structure_is_from": "the Materials Project"}], "energy_above_that_mixture_meV_per_atom": -107}, "measured": ["Measured on Na2SnO3 (C2/c): band gap 4.2 eV (powder, diffuse reflectance at room temperature).", "Measured on Na2SnO3 (phase not stated): formation enthalpy -276 kcal/mol (298 K).", "Measured on Na2SnO3 (phase not stated): formation enthalpy -1154 kJ/mol."], "structure": {"cell": {"a": 5.537, "b": 9.574, "c": 5.751, "beta": 109.08}, "sites": [["Na", "2a", 0, 0, 0], ["Na", "2d", 0, 0.5, 0.5], ["Na", "4g", 0, 0.3421, 0], ["Sn", "4h", 0, 0.1674, 0.5], ["O", "4i", 0.2038, 0, 0.7129], ["O", "8j", 0.2432, 0.1842, 0.2877]], "relaxed_in": "r²SCAN", "before_relaxation": {"source": "a calculated one from the Materials Project", "space_group": "C2/m", "cell": {"a": 5.534, "b": 9.564, "c": 5.739, "beta": 109.1}, "sites": [["Na", "2a", 0, 0, 0], ["Na", "2d", 0, 0.5, 0.5], ["Na", "4g", 0, 0.3422, 0], ["Sn", "4h", 0, 0.1673, 0.5], ["O", "4i", 0.2052, 0, 0.7142], ["O", "8j", 0.2433, 0.1836, 0.2864]]}}, "notes_on_the_results": {"notes": ["Through their 6 O, Na1 and Na3 each share edges with 8 Na and 4 Sn, and corners with 2 Na (Na–O–Na 166 to 167°) and 4 Sn. Through its 6 O, Na2 shares edges with 6 Na and 6 Sn, and corners with 6 Na (Na–O–Na 166 to 167°). Through its 6 O, Sn shares edges with 9 Na and 3 Sn, and corners with 6 Na.", "Another structure of this formula, one from the Materials Project in space group C2/c, is level with the crystal, and has nearly the same volume.", "No moments survive from a start with parallel spins.", "The band gap is indirect, from a point near k = (0.54, 0.54, −0.19) to Γ. The least direct gap lies at a point near k = (0.03, 0, −0.01). Here k is in the reciprocal axes of the conventional cell."]}, "run_times": {"relaxation_and_ground_state": ["The learned potential PET-MAD, first guess at the structure, which DFT may not use (12 atoms): 13 s on 4 vCPUs (AMD EPYC).", "r²SCAN single point, 2 runs (12 atoms): 9 s (4×4×4 k-mesh, spin-polarised) and 27 s (256 k-points) on 4 vCPUs (Intel Xeon).", "r²SCAN relaxation (12 atoms, 4×4×4 k-mesh, 5 steps): 7 s on 4 vCPUs (Intel Xeon 6975P-C).", "r²SCAN single point with band energies (12 atoms, 4×4×4 k-mesh, bands at 151 k-points): 7 s on 16 vCPUs (Intel Xeon).", "r²SCAN single point with band energies, 4 runs (12 atoms, 4×4×4 k-mesh): from 7 s (bands at 10 k-points) to 14 s (bands at 59 k-points) on 4 vCPUs (Intel Xeon), summing to 43 s.", "r²SCAN single point (12 atoms, 36 k-points): 7 s on 4 vCPUs (Intel Xeon).", "r²SCAN+SOC single point with band energies (12 atoms, 36 k-points, bands at 14 k-points): 7 s on 16 vCPUs (Intel Xeon).", "Together these used 11 vCPU-minutes."]}}